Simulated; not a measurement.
{"formula": "Cs2HgNbBr6", "space_group": "R-3m", "property": "orbital make-up of the electronic states", "method": {"name": "r²SCAN+rVV10, with Löwdin's projections of the states", "program": "our DFT code", "known_error": "In our tests on 61 crystals, our DFT code and VASP agreed within 0.05 eV on a centre and 1 point on a share nine times in ten, but another choice of orbitals often changes a share by 10 to 60% of itself, and typically moves a centre by 0.1 eV, or by 0.3 for an early metal's d and 0.7 for a metal's p."}, "notes": ["Our DFT code projects the states on free atoms' orbitals, made orthogonal by Löwdin's method, and our own script averages over energy, so counts and shares are approximate.", "A shell's centre is the mean energy of the middle 80% of its filled states, over all its element's atoms, and its marks are the means around their 10% and 90% points. Its count includes its share of the bonds, so a formally empty shell has one too.", "Energies are from the valence-band top, and states are counted down to −17 eV. A shell may have gaps between its marks, so its centre is a mean and needn't be a level. Weight in a distant band can pull a mark far out, and the centre too.", "The shares of the highest filled and the lowest empty state are means over any states that are degenerate with them. Those within 0.3 eV can differ, since a flatter band nearby can outweigh that state.", "The rest of the states lies in shells that aren't named, such as most elements' outer s, or in no orbital, as between the atoms. Most metals' empty p shells aren't projected on, so their neighbours' counts and shares take in part of that weight.", "The empty d shell of Cs isn't projected on, so the other atoms' shares take in part of that weight.", "These states are calculated without spin–orbit coupling, which would split Br 4p, Cs 5p and Hg 5d.", "The remaining notes are on the crystal's structure and ground state.", "Without a U, the gap in r²SCAN+rVV10 of a compound with moments on an open d shell can be several times too narrow.", "r²SCAN+rVV10 can choose the wrong magnetic order, or give one to a crystal that really has none."], "caution": "The crystal's structure or ground state is in some doubt; see the notes after the results.", "structure": {"cell": {"a": 7.508, "c": 52.114}, "sites": [["Cs", "6c", 0, 0, 0.1373], ["Cs", "6c", 0, 0, 0.3046], ["Hg", "6c", 0, 0, 0.4155], ["Nb", "3a", 0, 0, 0], ["Nb", "3b", 0, 0, 0.5], ["Br", "18h", 0.1616, 0.8384, 0.0288], ["Br", "18h", 0.162, 0.838, 0.4712]], "relaxed_in": "r²SCAN+rVV10", "starting_structure": "a calculated one from the Alexandria database"}, "values": {"filled_shells": {"Cs 5p": {"electrons_per_atom": 6.0, "centre_eV": -8.55, "lower_mark_eV": -8.6, "upper_mark_eV": -8.5}, "Hg 5d": {"electrons_per_atom": 10.0, "centre_eV": -5.22, "lower_mark_eV": -5.3, "upper_mark_eV": -5.0}, "Nb 4d": {"electrons_per_atom": 3.7, "centre_eV": null, "lower_mark_eV": null, "upper_mark_eV": -0.2}, "Br 4p": {"electrons_per_atom": 5.4, "centre_eV": -3.21, "lower_mark_eV": -4.6, "upper_mark_eV": -2.1}}, "shares_within_0.3_eV_of_the_valence_band_top_percent": {"Nb 4d": 67, "Br 4p": 29, "the rest": 4}, "shares_within_0.3_eV_of_the_conduction_band_bottom_percent": {"Nb 4d": 72, "Br 4p": 24, "the rest": 5}, "shares_of_the_highest_filled_state_percent": {"Nb 4d": 65, "Br 4p": 33, "the rest": 2}, "shares_of_the_lowest_empty_state_percent": {"Nb 4d": 75, "Br 4p": 18, "the rest": 7}, "other_spins_edge_below_the_valence_band_top_eV": 0.93, "other_spins_edge_above_the_conduction_band_bottom_eV": 0.44, "top_and_bottom_have_opposite_spins": false}, "ground_state": {"method": "r²SCAN+rVV10", "program": "our DFT code", "energy_above_hull_meV_per_atom": 115, "magnetic_order": "ferromagnetic", "kind_of_order_is_decided_in_this_method": false}, "notes_on_the_results": {"notes": ["Part of Nb 4d lies far down, among the s bands, which pull its lower mark down to −9.2 eV, and can pull its centre too, which comes out at −3.72 eV, so neither is given as a value.", "The highest energy at which Cs 5p holds most of the states is −8.40 eV, and the next band begins 2.90 eV above that.", "The remaining notes are on the crystal's structure and ground state.", "The crystal's strongest bonds, judged by their lengths, formed layers before its relaxation, and now form a three-dimensional network.", "The magnetic order is undecided, since the lowest states are too close to rank with confidence. The spins lie 7.4 Å or more apart and hardly couple, so they would be paramagnetic at all but the lowest temperatures.", "A distortion to a lower symmetry strains the crystal by up to 2.1% and shifts atoms by up to 0.08 Å, which is averaged out in the structure that is given."]}, "run_times": {"this_property": ["Our DFT code, r²SCAN+rVV10 single point with density of states (20 atoms, 5×5×5 k-mesh, 9×9×9 k-mesh for the density of states, spin-polarised): 7.7 min on 16 vCPUs (Intel Xeon)."]}}